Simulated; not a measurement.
{"formula": "HgCd3Se4", "space_group": "P-43m", "property": "self-trapping of a carrier as a small polaron", "of": {"carrier": "electron"}, "method": {"name": "r²SCAN+rVV10 supercell at one k-point, searched from several distortions in PBEsol, with the carrier's self-interaction avoided by taking its energy from an orbital of the distorted, neutral cell and its forces from a run with a twentieth of it, and corrected for the cell's size", "program": "VASP 6.6.1, with our DFT code for the permittivities, and pydefect 0.10.1 for the correction", "known_error": "In 34 cases in oxides and halides, of which only three were free holes, it agreed with measurement on whether a carrier traps itself."}, "notes": ["A starting distortion around a single atom was calculated for Hg and Cd, and for no other element.", "The values leave out spin–orbit coupling.", "The remaining notes are on the crystal's structure and ground state.", "Without spin–orbit coupling, a narrow gap in r²SCAN+rVV10 of a compound of Sb, Te, Hg or Tl can be too wide as well as too narrow.", "With spin–orbit coupling a gap in r²SCAN+rVV10 is usually too narrow, so it needn't be nearer the real one than the gap without."], "structure": {"cell": {"a": 6.112}, "sites": [["Hg", "1a", 0, 0, 0], ["Cd", "3c", 0, 0.5, 0.5], ["Se", "4e", 0.2516, 0.2516, 0.2516]], "relaxed_in": "r²SCAN+rVV10", "starting_structure": "a calculated one from the Alexandria database"}, "values": {"trapping_energy_eV": 0.0}, "ground_state": {"method": "r²SCAN+rVV10", "program": "our DFT code", "energy_above_hull_meV_per_atom": 9, "magnetic_order": "none"}, "notes_on_the_results": {"notes": ["The supercell has 48 atoms, and its images lie 10.6 Å apart. In that cell, at one mean-value k-point, away from Γ, VASP relaxed two starting distortions with PBEsol, in which none bound the electron, and then the likeliest of them with r²SCAN+rVV10. In r²SCAN+rVV10, at that k-point, the undistorted cell's lowest empty orbital is 61% on Se, 20% on Cd and 19% on Hg, counting only what lies within spheres about the atoms, which would miss much of it if it is s-like.", "No self-trapped electron was found. Held on a single Hg (one with 4 Se neighbours), it costs 1.61 eV more than a free electron at the conduction-band bottom, and is on the verge of spreading out. So the trapping energy is given as 0. A large polaron, wider than the cell, isn't ruled out."]}, "run_times": {"this_property": ["Our DFT code, r²SCAN single point, 2 runs (8 atoms): 7 s (54 k-points) and 10 s (256 k-points) on 4 vCPUs (AMD EPYC).", "Our DFT code, r²SCAN single point with band energies, 2 runs (8 atoms, 5×5×5 k-mesh): 6 s (bands at 2 k-points) and 14 s (bands at 36 k-points) on 4 vCPUs (AMD EPYC).", "Our DFT code, r²SCAN DFPT Γ-point phonons, permittivity and Born charges with their ground state (8 atoms, 256 k-points, further k-points of its own for the field's response): 2.3 min on 4 vCPUs (AMD EPYC 9R45).", "pydefect, finite-size charge corrections, 2 runs: 3 s each on 4 vCPUs."]}}